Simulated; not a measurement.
{"material": "amorphous Sc₀.₉Nd₀.₁O₁.₅ on GaN", "family": "amorphous insulators on GaN and silicon carbide", "design": {"channel": "GaN", "host": "Sc", "guest": "Nd", "share": 0.1, "nitrogen": 0}, "what": "one cell of amorphous Sc₀.₉Nd₀.₁O₁.₅", "formula": "Nd4Sc38O63", "method": "Quenched from the melt with the learned potential PET-MAD, which also gave the vibrations, and relaxed with its cell in r²SCAN (our DFT code). The gap with vibrations is from one snapshot, so its difference from the gap at rest is noisy. A gap is at Γ. It passes over one filled level for every 20 anions, and up to as many empty ones that are spread over fewer than ten atoms. Our DFT code is version 0.2.0, and VASP is version 6.6.1, in our patched build r10. PET-MAD gives forces in two ways, as the gradient of its energy and by a quicker direct prediction, which needn't agree with it. This cell was quenched with the gradient, and the glasses in the method's own check against measurements with the direct forces. The optical permittivity is from r²SCAN in VASP.", "check_against_measurements": {"summary": "Barriers for holes were compared with 18 photoemission values from three groups, mostly of simple oxides on GaN. A change of insulator within one group's values was 0.63 eV off, against 1.03 eV for predicting no change, but among the metal oxides alone it was hardly better than predicting no change. Barriers for electrons failed the same check (1.6 eV off, no better than no change), and oxynitrides, the interface's own dipole and the other properties are unchecked.", "properties": {"barrier for holes": {"bar": "missed, with an error in a change of 0.63 eV, where 0.5 was allowed and predicting no change gives 1.03", "least_change_taken_as_resolved": "0.65 eV"}}, "failed": {"barrier for electrons": "an error in a change of 1.63 eV, against a bar of 0.50 and 1.60 for predicting no change"}}, "known_limit": "Against 12 measured cases on GaN and SiC, ten of this method's conduction edges were within about 0.8 eV, as often high as low. MgO's was about 3 eV too low, and that of an oxide of Al and Ti 1.5 eV too high. So a change in the barrier for electrons between insulators was no better than predicting none. Where our DFT code holds a lanthanide's 4f shell in the core, it uses pslibrary's PAW files with an added f projector. That projector was set by agreement with VASP, so a repeat in VASP isn't wholly independent.", "caveats": ["The learned potential treated Nd as La. DFT has Nd with its 4f shell in the core, so the edges leave out any 4f levels.", "By our own rule, a cell is partly crystallised if its cations' strongest Bragg peak is over half a perfect crystal's. Glassy ones have 0.15 to 0.4 of it, and some lie between.", "The hybrid's gaps of these glasses can miss those of real films by about 2 eV either way. Silica's is 9.9 eV against a measured 8.9 (Afanas'ev and Stesmans, 2000), and MgO's barriers on GaN are 2.3 eV for holes and 0.1 for electrons, against a measured 1.2 and 2.8 (Supardan and colleagues, 2019)."], "quench_ps": 14.1, "partly_crystallised": false, "density_g_cm3": 4.003, "optical_permittivity_zz": 4.16, "gap_ev": {"r2scan": 4.213, "hse06": 5.435, "dielectric_dependent_pbe0": 6.104, "dielectric_dependent_pbe0_with_vibrations": 5.865}, "cations": {"Nd": {"anions_around": 7.5, "median_bond_angstrom": 2.437}, "Sc": {"anions_around": 5.789, "median_bond_angstrom": 2.102}}, "largest_force_left_ev_angstrom": 0.05, "structure_from_learned_potential": {"lattice_angstrom": [[11.126, 0.0, 0.0], [0.0, 11.126, 0.0], [0.0, 0.0, 11.126]], "sites_fractional": [["Sc", 0.5958, 0.9725, 0.3168], ["O", 0.1438, 0.8161, 0.9431], ["O", 0.04, 0.3621, 0.0319], ["Sc", 0.9121, 0.8003, 0.2628], ["Sc", 0.6491, 0.7682, 0.1455], ["O", 0.5666, 0.1507, 0.688], ["O", 0.8282, 0.5541, 0.792], ["Sc", 0.1723, 0.6573, 0.0458], ["O", 0.01, 0.639, 0.482], ["O", 0.8136, 0.4919, 0.0277], ["O", 0.9055, 0.2726, 0.8509], ["O", 0.7053, 0.1084, 0.3763], ["O", 0.3473, 0.1255, 0.6221], ["O", 0.1067, 0.7913, 0.3124], ["Sc", 0.9684, 0.1417, 0.7355], ["Nd", 0.2012, 0.3339, 0.1825], ["Sc", 0.962, 0.2014, 0.0181], ["O", 0.1002, 0.1398, 0.1359], ["Sc", 0.4039, 0.6822, 0.5849], ["Sc", 0.6612, 0.1435, 0.04], ["O", 0.0923, 0.2062, 0.6262], ["Sc", 0.798, 0.2483, 0.2909], ["Sc", 0.9578, 0.4975, 0.1405], ["Sc", 0.4967, 0.0101, 0.5815], ["O", 0.1337, 0.5368, 0.1832], ["O", 0.4417, 0.9355, 0.7454], ["O", 0.6149, 0.3953, 0.691], ["Sc", 0.4516, 0.29, 0.6576], ["O", 0.0723, 0.4904, 0.7486], ["O", 0.7066, 0.8096, 0.3197], ["O", 0.4491, 0.8071, 0.9477], ["O", 0.4732, 0.3393, 0.4866], ["Sc", 0.4451, 0.6362, 0.0045], ["Sc", 0.6215, 0.4626, 0.5176], ["O", 0.9307, 0.3768, 0.2757], ["Sc", 0.2447, 0.5314, 0.7681], ["O", 0.3821, 0.2848, 0.1071], ["O", 0.8225, 0.1634, 0.6404], ["O", 0.2079, 0.8729, 0.5385], ["Sc", 0.6525, 0.4438, 0.0633], ["Nd", 0.6344, 0.8779, 0.8191], ["O", 0.4897, 0.8518, 0.2149], ["Nd", 0.3039, 0.8852, 0.358], ["Sc", 0.1224, 0.6195, 0.3451], ["Sc", 0.13, 0.9843, 0.0305], ["Sc", 0.0298, 0.0493, 0.2944], ["O", 0.9185, 0.6199, 0.2683], ["Sc", 0.9601, 0.4438, 0.8807], ["O", 0.6582, 0.684, 0.927], ["O", 0.1713, 0.3826, 0.4035], ["Sc", 0.3572, 0.0903, 0.8135], ["Sc", 0.6477, 0.7494, 0.5009], ["Sc", 0.8599, 0.5065, 0.4012], ["Sc", 0.841, 0.6743, 0.9445], ["O", 0.7598, 0.6019, 0.526], ["O", 0.4699, 0.8289, 0.4983], ["O", 0.5726, 0.6808, 0.6793], ["O", 0.5684, 0.599, 0.1496], ["O", 0.6593, 0.2996, 0.1708], ["O", 0.3288, 0.6794, 0.1459], ["O", 0.5467, 0.0814, 0.1779], ["O", 0.5206, 0.4845, 0.9309], ["O", 0.6479, 0.297, 0.9375], ["O", 0.8606, 0.842, 0.8712], ["O", 0.6569, 0.9267, 0.0408], ["O", 0.2008, 0.9866, 0.7711], ["O", 0.4975, 0.1115, 0.9414], ["O", 0.9924, 0.9791, 0.6405], ["Sc", 0.3258, 0.4504, 0.4575], ["O", 0.4587, 0.0474, 0.405], ["O", 0.3563, 0.4849, 0.6353], ["Sc", 0.0384, 0.8211, 0.5236], ["Sc", 0.4637, 0.9643, 0.0602], ["O", 0.6811, 0.9229, 0.5726], ["O", 0.7156, 0.3867, 0.3906], ["Sc", 0.6379, 0.5531, 0.791], ["O", 0.2919, 0.7004, 0.7265], ["O", 0.8327, 0.1326, 0.1225], ["O", 0.5259, 0.6003, 0.4465], ["O", 0.7489, 0.073, 0.885], ["O", 0.2826, 0.5687, 0.9394], ["O", 0.8245, 0.7743, 0.1009], ["O", 0.293, 0.635, 0.4206], ["Sc", 0.9434, 0.5772, 0.6433], ["Sc", 0.1859, 0.0502, 0.588], ["O", 0.1768, 0.0615, 0.3892], ["O", 0.384, 0.4438, 0.2852], ["Sc", 0.818, 0.0412, 0.5068], ["O", 0.0068, 0.7425, 0.6874], ["Sc", 0.7099, 0.2193, 0.7751], ["O", 0.3009, 0.9999, 0.9897], ["Sc", 0.4585, 0.301, 0.951], ["Sc", 0.8447, 0.9502, 0.0183], ["Sc", 0.0265, 0.8772, 0.7946], ["Nd", 0.4974, 0.2489, 0.2959], ["O", 0.0007, 0.0457, 0.9173], ["O", 0.3521, 0.2785, 0.8138], ["O", 0.9357, 0.1653, 0.3948], ["O", 0.9892, 0.9301, 0.1484], ["Sc", 0.3035, 0.8412, 0.837], ["O", 0.9259, 0.92, 0.4053], ["O", 0.9307, 0.4205, 0.5425], ["Sc", 0.0337, 0.2948, 0.4826], ["Sc", 0.4337, 0.6122, 0.2788], ["O", 0.0072, 0.6027, 0.9837]]}, "structure_after_r2scan": {"lattice_angstrom": [[11.343, 0.047, 0.014], [0.047, 10.84, 0.205], [0.014, 0.205, 11.116]], "sites_fractional": [["Sc", 0.594, 0.9807, 0.3164], ["O", 0.1366, 0.806, 0.9563], ["O", 0.0354, 0.3602, 0.0432], ["Sc", 0.8724, 0.8049, 0.2748], ["Sc", 0.6379, 0.7723, 0.1426], ["O", 0.5665, 0.1341, 0.6998], ["O", 0.8376, 0.5447, 0.7815], ["Sc", 0.1841, 0.6168, 0.0064], ["O", 0.0411, 0.6545, 0.483], ["O", 0.813, 0.4914, 0.028], ["O", 0.9088, 0.2633, 0.8586], ["O", 0.7046, 0.1122, 0.3746], ["O", 0.3582, 0.127, 0.6128], ["O", 0.1314, 0.8448, 0.2629], ["Sc", 0.9725, 0.1425, 0.7397], ["Nd", 0.2075, 0.3446, 0.1735], ["Sc", 0.974, 0.1889, 0.0333], ["O", 0.0998, 0.1256, 0.1599], ["Sc", 0.3786, 0.7261, 0.6396], ["Sc", 0.6562, 0.1523, 0.0421], ["O", 0.0959, 0.207, 0.628], ["Sc", 0.7981, 0.2514, 0.2841], ["Sc", 0.9573, 0.5067, 0.1402], ["Sc", 0.5009, 0.9994, 0.5752], ["O", 0.1325, 0.5512, 0.1731], ["O", 0.4401, 0.9119, 0.735], ["O", 0.6218, 0.3856, 0.6723], ["Sc", 0.4689, 0.2845, 0.6412], ["O", 0.0874, 0.4774, 0.7596], ["O", 0.6991, 0.818, 0.3148], ["O", 0.475, 0.8359, 0.9572], ["O", 0.4634, 0.3624, 0.4798], ["Sc", 0.4609, 0.648, 0.9604], ["Sc", 0.6151, 0.4749, 0.4948], ["O", 0.931, 0.3804, 0.2785], ["Sc", 0.2626, 0.4786, 0.7761], ["O", 0.3836, 0.2705, 0.1134], ["O", 0.8247, 0.1494, 0.6473], ["O", 0.2308, 0.8463, 0.5707], ["Sc", 0.6499, 0.4471, 0.0463], ["Nd", 0.6329, 0.8995, 0.8274], ["O", 0.479, 0.8469, 0.2262], ["Nd", 0.311, 0.8913, 0.3702], ["Sc", 0.1174, 0.6636, 0.3154], ["Sc", 0.1182, 0.943, 0.085], ["Sc", 0.0314, 0.0312, 0.3153], ["O", 0.9303, 0.6307, 0.2759], ["Sc", 0.9608, 0.4373, 0.8855], ["O", 0.6564, 0.6852, 0.8929], ["O", 0.185, 0.3696, 0.3926], ["Sc", 0.3805, 0.0924, 0.7929], ["Sc", 0.6274, 0.7427, 0.4933], ["Sc", 0.8621, 0.5034, 0.4035], ["Sc", 0.8329, 0.6701, 0.935], ["O", 0.7543, 0.6021, 0.5143], ["O", 0.4623, 0.8288, 0.5033], ["O", 0.5579, 0.6603, 0.655], ["O", 0.5645, 0.6037, 0.1185], ["O", 0.6536, 0.3109, 0.1687], ["O", 0.3334, 0.6741, 0.0829], ["O", 0.5471, 0.0916, 0.1812], ["O", 0.5198, 0.487, 0.901], ["O", 0.6362, 0.3, 0.9289], ["O", 0.8531, 0.8464, 0.8714], ["O", 0.6556, 0.9389, 0.0542], ["O", 0.2276, 0.0013, 0.7965], ["O", 0.4775, 0.1145, 0.9415], ["O", 0.0215, 0.9762, 0.6657], ["Sc", 0.318, 0.4791, 0.4408], ["O", 0.4577, 0.0565, 0.4017], ["O", 0.3249, 0.5433, 0.6149], ["Sc", 0.0522, 0.8235, 0.5516], ["Sc", 0.4559, 0.976, 0.0762], ["O", 0.6723, 0.9236, 0.562], ["O", 0.7193, 0.3858, 0.3883], ["Sc", 0.6479, 0.5479, 0.7652], ["O", 0.3193, 0.6757, 0.8245], ["O", 0.8243, 0.1487, 0.1162], ["O", 0.5358, 0.6101, 0.3962], ["O", 0.7387, 0.0747, 0.8885], ["O", 0.2716, 0.4554, 0.9599], ["O", 0.8086, 0.76, 0.0986], ["O", 0.2878, 0.6608, 0.3665], ["Sc", 0.9726, 0.568, 0.645], ["Sc", 0.1937, 0.049, 0.6076], ["O", 0.1663, 0.043, 0.4268], ["O", 0.3776, 0.4519, 0.2679], ["Sc", 0.8123, 0.0406, 0.5042], ["O", 0.0125, 0.7354, 0.7053], ["Sc", 0.7113, 0.2215, 0.7734], ["O", 0.2864, 0.9626, 0.0486], ["Sc", 0.4328, 0.3198, 0.949], ["Sc", 0.8355, 0.9512, 0.0219], ["Sc", 0.0237, 0.87, 0.8215], ["Nd", 0.4945, 0.2641, 0.2913], ["O", 0.0013, 0.0282, 0.939], ["O", 0.3588, 0.3011, 0.7844], ["O", 0.9328, 0.1592, 0.3971], ["O", 0.9435, 0.938, 0.1697], ["Sc", 0.3004, 0.8558, 0.8931], ["O", 0.926, 0.9053, 0.426], ["O", 0.95, 0.4213, 0.5367], ["Sc", 0.0451, 0.2882, 0.4707], ["Sc", 0.4245, 0.627, 0.2428], ["O", 0.0016, 0.6025, 0.9731]]}, "run_times": ["r²SCAN and HSE06 on the channel's crystal in our DFT code (4 atoms): 11 s on 16 vCPUs (Intel Xeon).", "melt and quench of the insulator on the channel with PET-MAD, 10 runs (287 atoms): 854 to 2,397 s each on 16 vCPUs (AMD EPYC, Intel Xeon).", "r²SCAN relaxation of the stack in our DFT code, 10 runs (377 atoms): 434 to 1,549 s each on 16 vCPUs (Intel Xeon).", "melt, quench and vibrations of the glass with PET-MAD, on its energy's gradient, 6 runs (105 atoms): 2,970 to 3,325 s each on 4 vCPUs (AMD EPYC).", "r²SCAN relaxation of the glass in our DFT code, 6 runs (105 atoms): 116 to 597 s each on 16 vCPUs (AMD EPYC).", "levels of the glass in our DFT code, once with HSE06 and twice with dielectric-dependent PBE0, 6 runs (105 atoms): 221 to 274 s each on 16 vCPUs (AMD EPYC)."]}